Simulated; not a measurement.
{"material": "amorphous SiO₂/largely crystalline HfO₂ with an oxide layer of 75% Rb and 25% Ge", "family": "dipole layers between amorphous silica and largely crystalline hafnia", "design": {"dopant": "Rb", "codopant": "Ge", "share": 25}, "added_cations_1e14_per_cm2": {"Ge": 1.81, "Rb": 5.44}, "method": "Learned potentials made this structure. NEP89 quenched the two films, and PET-MAD relaxed them, and then, with every mass set to 25 u, melted the middle of the stack at 5000 K, held it at 3200 K for 4.5 ps, cooled it to 1400 K in 9 ps and then to 100 K, and relaxed it. r²SCAN at 500 eV (PAW, Γ point, dipole correction) then relaxed it for up to 12 steps, towards 0.12 eV/Å. Atoms tagged 0 stayed where the potentials put them, and those tagged 2 moved as one body. The undoped stacks' and crystalline oxides' values were calculated beforehand in the DFT code, with the same PAW files. A threshold shift is the vacuum step of a blank, which is the same stack with a layer of HfO₂, less this stack's.", "check_against_measurements": "This method missed its check: for six elements, differences between mean shifts were 0.32 V off, where 0.25 was allowed and predicting no change gives 0.44. That supports a large change's direction, and not its size. The other quantities are unchecked. No measured shift was compared for Ge. No measured shift was compared for Rb.", "limits": "There is no silicon channel, gate metal or fixed charge, and the layer was put at the interface by hand. The potentials have no explicit long-range electrostatics. PET-MAD's energies favour large dipoles more than r²SCAN's do, so it probably exaggerates differences between layers. The slab's free faces can set its gap. The melt's height is fixed by an assumed volume for each oxide, which the added thickness mostly repeats.", "note": "This is one small glass. Its step scatters from glass to glass by 0.6 to 1.2 V, depending on the layer, so only the mean of many is a prediction. A state's shares are as the DFT code divides it among the atoms, and another division would give other shares.", "zero_of_the_shifts": "The blank only adds HfO₂ to HfO₂, which should shift nothing, yet its vacuum step lies 0.26 ± 0.05 V from that of the stack with no layer, for an unknown cause. So the zero of these shifts is unsure by about that much, and those from the blank were mostly more negative than the measured ones.", "threshold_shift_of_all_cells_V": {"mean": -1.638, "standard_error": 0.102, "cells": 123, "mean_from_the_stack_with_no_layer": -1.373}, "r2SCAN": {"vacuum_step_hafnia_less_silica_eV": 0.713, "slab_gap_eV": 3.202, "highest_filled_state_shares": {"O": 0.9, "Si": 0.0, "Hf": 0.05, "Rb": 0.05, "Ge": 0.0}, "lowest_empty_state_shares": {"O": 0.68, "Si": 0.27, "Hf": 0.0, "Rb": 0.03, "Ge": 0.01}, "threshold_shift_V": -2.34, "largest_force_left_eV_per_angstrom": 0.111, "dopants": {"Ge": {"effective_coordination_number": 3.9, "oxygen_bond_angstrom": 1.757, "share_of_its_oxygens_on_Si": 0.12, "share_of_its_oxygens_on_Hf": 0.75}, "Rb": {"effective_coordination_number": 5.38, "oxygen_bond_angstrom": 2.89, "share_of_its_oxygens_on_Si": 0.36, "share_of_its_oxygens_on_Hf": 0.6}}, "Si_O_Si_bridges": 47, "oxygens_on_one_Si": 2, "O_O_bonds": 0}, "structure_from_the_learned_potentials": {"cell_angstrom": [10.5, 10.5, 29.0], "elements": "O O O Si O Si Si Si O O O O O O Si O Si Si O O O O O O Si O Si O O Si Si Si O Si O O O Si Si O O O O O O O O Si O O O Si O Si O O O O O O Si O Si O Si O Si O Si O Si O O O O O O O Hf O O O O O O Hf Hf Hf O Hf O Hf O O Hf O O O O O O O O O O Hf O O Hf O O O O Hf O Hf Hf O O O O Hf O Hf O O Hf O O O Hf Hf O O Hf Hf Hf Hf O Hf Hf O O Hf O Rb O Rb O O O Ge Rb O Ge Rb O Rb Rb", "tags": "101000111111111001111000110001010101111100111011101011100000001001110000112112112122122211111222121211211222112211112222212112211111212222212221111111111111111", "positions_angstrom": [[5.726, 7.833, 11.342], [4.009, 0.845, 5.664], [1.072, 1.52, 12.061], [4.506, 9.771, 5.778], [3.148, 3.468, 6.131], [2.521, 4.906, 6.727], [3.392, 4.973, 9.691], [9.09, 2.969, 9.182], [5.371, 10.431, 12.232], [10.081, 5.941, 10.802], [9.1, 2.314, 12.407], [1.278, 7.371, 12.439], [2.247, 5.71, 10.546], [8.571, 7.293, 12.331], [5.219, 1.552, 11.996], [4.399, 2.02, 8.024], [7.486, 9.611, 5.97], [3.908, 2.011, 9.569], [3.694, 1.697, 12.601], [2.94, 0.842, 10.221], [7.648, 9.674, 11.854], [7.993, 0.663, 5.829], [10.472, 0.589, 6.213], [8.596, 8.468, 5.556], [6.159, 9.404, 11.256], [7.428, 6.162, 10.221], [9.773, 7.464, 6.112], [3.448, 8.718, 5.067], [9.188, 4.302, 8.241], [2.483, 0.848, 11.797], [3.411, 1.947, 6.726], [8.558, 5.968, 11.372], [0.634, 7.739, 5.222], [0.12, 2.831, 11.837], [2.069, 1.305, 7.384], [2.32, 9.836, 12.418], [1.304, 8.976, 14.681], [8.96, 8.758, 11.704], [1.043, 6.673, 10.952], [7.8, 3.036, 10.202], [2.666, 6.396, 6.019], [0.243, 10.16, 8.609], [9.21, 8.668, 10.109], [3.189, 3.4, 9.969], [0.596, 4.057, 12.673], [9.349, 5.873, 6.039], [5.934, 9.828, 9.719], [1.137, 8.892, 13.057], [1.11, 7.897, 9.869], [8.902, 1.745, 8.107], [5.263, 1.915, 10.436], [9.834, 4.478, 6.752], [4.824, 5.503, 10.278], [7.799, 3.097, 11.832], [10.371, 2.897, 10.187], [1.863, 9.152, 6.908], [10.144, 7.732, 7.688], [6.03, 9.548, 5.197], [9.42, 3.087, 5.947], [0.948, 4.583, 6.901], [9.185, 1.55, 6.507], [3.348, 5.159, 8.085], [5.899, 6.693, 10.142], [7.209, 9.273, 7.533], [2.166, 7.961, 5.793], [6.476, 2.425, 12.558], [10.428, 8.616, 9.018], [8.031, 4.686, 12.244], [1.078, 0.036, 7.269], [4.611, 9.432, 7.376], [5.838, 8.989, 8.331], [5.655, 7.423, 8.719], [3.537, 2.492, 18.347], [0.623, 7.778, 20.184], [1.74, 4.271, 23.88], [6.088, 2.664, 18.22], [3.411, 5.999, 18.249], [4.179, 0.762, 23.93], [9.844, 0.9, 18.498], [8.425, 4.262, 20.161], [1.775, 2.524, 21.924], [8.675, 5.868, 18.181], [1.739, 0.77, 23.877], [6.992, 7.765, 23.881], [0.627, 0.666, 20.065], [5.617, 4.265, 22.407], [0.368, 4.267, 22.405], [8.285, 6.014, 23.505], [0.622, 4.254, 20.324], [7.31, 2.546, 19.838], [8.434, 7.69, 19.961], [2.061, 6.056, 19.785], [7.252, 3.094, 15.47], [4.182, 4.264, 23.931], [5.616, 0.763, 22.408], [9.43, 0.766, 23.933], [5.884, 0.855, 20.233], [1.777, 9.515, 21.923], [6.065, 9.551, 18.307], [9.432, 4.266, 23.93], [1.039, 8.947, 17.879], [5.934, 5.998, 18.338], [9.748, 2.518, 22.115], [5.063, 1.178, 16.386], [3.513, 9.64, 18.15], [8.283, 9.513, 23.506], [9.753, 9.519, 22.117], [4.5, 2.513, 22.117], [7.374, 9.48, 19.798], [3.116, 4.282, 20.067], [7.027, 6.016, 21.922], [9.751, 6.016, 22.111], [3.183, 7.8, 19.947], [4.578, 4.362, 18.587], [5.946, 7.771, 20.262], [9.893, 4.259, 18.759], [8.282, 2.515, 23.508], [4.502, 9.512, 22.115], [7.028, 9.51, 21.924], [6.991, 4.268, 23.878], [1.741, 7.764, 23.874], [4.692, 0.733, 18.548], [1.778, 6.012, 21.918], [9.857, 7.592, 18.486], [0.751, 2.63, 18.256], [4.502, 6.013, 22.114], [0.366, 0.769, 22.407], [8.402, 0.823, 20.002], [3.159, 0.712, 20.056], [5.865, 4.24, 20.269], [2.106, 9.466, 19.7], [2.104, 2.491, 19.799], [9.433, 7.764, 23.927], [8.748, 2.591, 18.227], [0.369, 7.765, 22.402], [5.62, 7.763, 22.408], [3.033, 6.013, 23.503], [3.032, 2.515, 23.506], [4.182, 7.763, 23.931], [7.246, 6.019, 19.819], [3.033, 9.512, 23.505], [7.025, 2.514, 21.925], [6.989, 0.764, 23.878], [4.693, 7.81, 18.326], [9.772, 7.848, 16.298], [6.795, 6.18, 15.796], [10.396, 0.41, 16.384], [2.334, 2.193, 15.873], [0.685, 5.885, 18.266], [4.696, 4.089, 16.462], [8.972, 9.534, 18.371], [0.32, 9.224, 16.253], [9.526, 4.473, 14.83], [4.69, 7.661, 16.429], [5.863, 2.759, 16.387], [8.071, 0.615, 14.702], [10.15, 9.404, 12.591], [2.584, 6.183, 15.734], [4.239, 9.634, 14.89]]}, "structure_after_r2SCAN": {"cell_angstrom": [10.5, 10.5, 29.0], "elements": "O O O Si O Si Si Si O O O O O O Si O Si Si O O O O O O Si O Si O O Si Si Si O Si O O O Si Si O O O O O O O O Si O O O Si O Si O O O O O O Si O Si O Si O Si O Si O Si O O O O O O O Hf O O O O O O Hf Hf Hf O Hf O Hf O O Hf O O O O O O O O O O Hf O O Hf O O O O Hf O Hf Hf O O O O Hf O Hf O O Hf O O O Hf Hf O O Hf Hf Hf Hf O Hf Hf O O Hf O Rb O Rb O O O Ge Rb O Ge Rb O Rb Rb", "tags": "101000111111111001111000110001010101111100111011101011100000001001110000112112112122122211111222121211211222112211112222212112211111212222212221111111111111111", "positions_angstrom": [[5.721, 7.823, 11.341], [4.009, 0.845, 5.664], [1.087, 1.426, 11.958], [4.506, 9.771, 5.778], [3.148, 3.468, 6.131], [2.521, 4.906, 6.727], [3.408, 4.958, 9.688], [9.094, 2.968, 9.184], [5.379, 10.422, 12.208], [10.063, 5.902, 10.771], [9.176, 2.305, 12.329], [1.324, 7.307, 12.367], [2.229, 5.679, 10.477], [8.585, 7.295, 12.306], [5.248, 1.538, 11.963], [4.399, 2.02, 8.024], [7.486, 9.611, 5.97], [3.946, 2.009, 9.561], [3.691, 1.67, 12.501], [2.963, 0.824, 10.105], [7.656, 9.658, 11.836], [7.993, 0.663, 5.829], [10.472, 0.589, 6.213], [8.596, 8.468, 5.556], [6.167, 9.39, 11.254], [7.422, 6.144, 10.234], [9.773, 7.464, 6.112], [3.448, 8.718, 5.067], [9.188, 4.302, 8.241], [2.511, 0.801, 11.672], [3.411, 1.947, 6.726], [8.558, 5.947, 11.386], [0.634, 7.739, 5.222], [0.185, 2.78, 11.742], [2.069, 1.305, 7.384], [2.392, 9.748, 12.151], [1.477, 9.024, 14.436], [8.96, 8.748, 11.656], [1.026, 6.619, 10.906], [7.838, 3.063, 10.221], [2.666, 6.396, 6.019], [0.243, 10.16, 8.609], [9.151, 8.645, 10.047], [3.232, 3.39, 9.974], [0.756, 3.986, 12.542], [9.349, 5.873, 6.039], [5.94, 9.815, 9.714], [1.209, 8.864, 12.856], [1.08, 7.876, 9.849], [8.902, 1.745, 8.107], [5.305, 1.872, 10.394], [9.834, 4.478, 6.752], [4.826, 5.502, 10.274], [7.843, 3.089, 11.869], [10.426, 2.856, 10.098], [1.863, 9.152, 6.908], [10.144, 7.732, 7.688], [6.03, 9.548, 5.197], [9.42, 3.087, 5.947], [0.948, 4.583, 6.901], [9.185, 1.55, 6.507], [3.348, 5.159, 8.085], [5.905, 6.689, 10.145], [7.209, 9.273, 7.533], [2.166, 7.961, 5.793], [6.47, 2.446, 12.493], [10.407, 8.617, 9.019], [8.056, 4.679, 12.273], [1.078, 0.036, 7.269], [4.611, 9.432, 7.376], [5.838, 8.989, 8.331], [5.655, 7.423, 8.719], [3.839, 2.585, 17.884], [0.964, 7.879, 19.719], [2.078, 4.367, 23.406], [6.381, 2.703, 17.737], [3.745, 6.113, 17.727], [4.517, 0.858, 23.456], [10.159, 1.034, 18.101], [8.756, 4.363, 19.72], [2.113, 2.62, 21.449], [8.991, 5.965, 17.743], [2.077, 0.866, 23.402], [7.33, 7.861, 23.407], [0.973, 0.786, 19.615], [5.955, 4.361, 21.933], [0.707, 4.363, 21.931], [8.623, 6.11, 23.031], [0.979, 4.35, 19.851], [7.616, 2.654, 19.37], [8.757, 7.794, 19.515], [2.402, 6.16, 19.308], [7.487, 2.863, 14.978], [4.52, 4.36, 23.457], [5.954, 0.859, 21.934], [9.768, 0.862, 23.458], [6.217, 0.947, 19.767], [2.115, 9.611, 21.448], [6.415, 9.688, 17.838], [9.771, 4.362, 23.456], [1.317, 9.081, 17.44], [6.276, 6.049, 17.856], [10.086, 2.614, 21.641], [5.246, 1.198, 15.954], [3.843, 9.678, 17.68], [8.621, 9.609, 23.032], [10.091, 9.615, 21.643], [4.838, 2.609, 21.643], [7.701, 9.602, 19.357], [3.459, 4.396, 19.57], [7.365, 6.112, 21.447], [10.089, 6.112, 21.637], [3.526, 7.879, 19.486], [4.904, 4.452, 18.101], [6.275, 7.869, 19.744], [10.213, 4.375, 18.333], [8.62, 2.611, 23.033], [4.84, 9.608, 21.64], [7.366, 9.606, 21.45], [7.33, 4.364, 23.403], [2.079, 7.86, 23.4], [4.98, 0.813, 18.118], [2.116, 6.108, 21.444], [10.158, 7.681, 18.06], [1.059, 2.744, 17.786], [4.84, 6.109, 21.64], [0.704, 0.865, 21.933], [8.734, 0.956, 19.576], [3.486, 0.793, 19.585], [6.194, 4.32, 19.776], [2.438, 9.535, 19.25], [2.423, 2.594, 19.334], [9.771, 7.86, 23.453], [9.051, 2.717, 17.768], [0.707, 7.861, 21.928], [5.958, 7.859, 21.933], [3.371, 6.109, 23.029], [3.37, 2.611, 23.032], [4.52, 7.859, 23.457], [7.574, 6.109, 19.354], [3.371, 9.608, 23.031], [7.363, 2.61, 21.45], [7.327, 0.86, 23.403], [5.066, 7.87, 17.855], [9.875, 8.054, 15.932], [7.327, 6.065, 15.304], [10.593, 0.584, 15.977], [2.698, 2.385, 15.399], [1.0, 5.999, 17.811], [5.014, 4.139, 15.958], [9.272, 9.671, 17.949], [0.478, 9.39, 15.905], [9.953, 3.291, 14.962], [5.266, 7.786, 15.945], [6.102, 2.746, 15.916], [7.653, -0.353, 15.377], [10.22, 9.377, 12.43], [3.083, 6.192, 15.143], [4.122, 9.681, 14.714]]}, "run_times": ["melt and quench of 2 cells with the learned potential PET-MAD, 64 runs (159 atoms): 2,054 to 6,371 s each on 4 vCPUs (AMD EPYC, Intel Xeon).", "r²SCAN relaxation, 125 runs (159 atoms): 105 to 773 s each on 16 vCPUs (AMD EPYC, Intel Xeon).", "HSE06 single point, 4 runs (159 atoms): 440 to 1,208 s each on 16 vCPUs (AMD EPYC, Intel Xeon)."]}